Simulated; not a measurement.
{"material": "amorphous Si₇₇Mg₂₃ oxynitride with 68% N", "nominal_atomic_percent": {"Mg": 9.91, "N": 38.7, "O": 18.21, "Si": 33.18}, "how_its_cells_were_made": "The learned potential PET-MAD-S 1.6 cooled 6 melts of about 101 atoms (starting temperature 3800 to 4200 K) at 83 to 92 K/ps, with its pressure corrected to DFT's, to 45% of their starting temperature, and then to 300 K in a few ps. VASP, in r²SCAN+rVV10 without spin, then relaxed each glass's atoms and volume at 0 K. Springs kept the hot anions from pairing. So fast a quench leaves more disorder than a real glass has, and the composition may really crystallise or unmix.", "cell": "Number 3 of 6. One cell's values scatter about the glass's.", "atoms_in_the_cell": {"Mg": 10, "N": 40, "O": 18, "Si": 34}, "structure": {"method": "A learned potential's quench, last relaxed in r²SCAN+rVV10 by our DFT code.", "cubic_cell_side_angstrom": 10.564, "positions_angstrom": {"Mg": [[9.61, 10.49, 0.38], [7.2, 4.09, 9.9], [7.1, 8.45, 0.29], [2.26, 0.86, 4.65], [8.33, 5.41, 4.64], [9.23, 0.4, 6.03], [8.15, 9.36, 3.4], [1.76, 2.5, 2.12], [8.22, 5.04, 7.43], [4.78, 9.94, 5.96]], "N": [[1.58, 6.33, 3.85], [9.58, 5.43, 3.09], [3.64, 8.67, 7.39], [7.64, 1.55, 8.8], [9.56, 0.17, 2.57], [5.02, 6.28, 6.35], [1.06, 9.57, 1.05], [6.33, 6.36, 3.97], [2.77, 1.28, 0.86], [7.25, 1.29, 6.1], [4.19, 10.37, 4.08], [1.33, 5.05, 9.66], [6.23, 3.99, 5.34], [8.82, 3.75, 5.81], [5.99, 5.61, 0.19], [3.37, 9.59, 9.7], [3.81, 4.95, 4.18], [5.37, 1.37, 2.09], [3.89, 7.67, 3.47], [9.11, 3.8, 8.84], [10.43, 1.89, 7.3], [10.09, 8.14, 2.6], [5.86, 7.92, 9.27], [2.71, 1.11, 6.53], [1.59, 9.7, 3.83], [1.27, 7.76, 8.9], [6.05, 8.62, 5.14], [3.43, 5.59, 1.52], [10.28, 6.85, 5.31], [9.48, 8.3, 10.38], [7.76, 2.3, 3.55], [5.82, 4.07, 2.49], [2.13, 6.32, 6.83], [3.73, 6.26, 8.76], [7.87, 6.73, 6.29], [10.33, 1.68, 4.69], [6.19, 4.89, 8.21], [1.12, 4.15, 5.55], [3.75, 3.75, 6.51], [6.28, 9.06, 2.44]], "O": [[1.17, 6.82, 1.04], [9.51, 4.93, 0.51], [4.4, 3.37, 0.37], [7.63, 10.38, 0.33], [5.15, 2.11, 7.75], [9.68, 6.21, 8.66], [9.54, 8.54, 7.55], [1.18, 4.32, 1.64], [10.06, 2.77, 2.17], [2.6, 2.61, 3.91], [3.71, 9.6, 1.8], [1.19, 10.28, 8.24], [8.94, 9.2, 5.19], [5.71, 10.24, 7.82], [5.36, 1.04, 10.16], [7.28, 2.52, 0.75], [2.43, 2.29, 8.63], [10.1, 1.42, 9.93]], "Si": [[9.13, 7.86, 6.09], [5.52, 4.82, 3.99], [1.94, 5.43, 0.7], [5.29, 4.59, 6.76], [10.09, 4.4, 1.94], [9.41, 1.71, 3.28], [10.51, 6.76, 3.55], [1.15, 5.9, 5.52], [2.04, 6.19, 8.59], [6.48, 1.17, 7.58], [4.81, 9.12, 8.72], [3.57, 2.32, 7.39], [10.14, 4.88, 9.56], [6.36, 7.09, 5.68], [5.62, 7.94, 3.63], [3.14, 9.2, 3.43], [9.36, 2.14, 8.72], [6.99, 1.15, 10.34], [1.47, 1.25, 7.73], [0.16, 8.06, 0.94], [10.1, 7.81, 8.88], [5.44, 6.21, 9.25], [4.36, 1.79, 0.68], [3.13, 6.16, 3.2], [3.71, 6.95, 7.11], [7.49, 2.76, 5.28], [2.27, 9.09, 8.49], [4.93, 4.75, 1.13], [10.37, 2.99, 5.8], [2.82, 3.79, 5.03], [2.65, 10.18, 0.61], [0.35, 9.7, 2.74], [6.59, 2.56, 2.32], [5.13, 10.37, 2.65]]}}, "density": {"method": "The volume that VASP's r²SCAN+rVV10 gave after the learned potential's quench.", "known_error": "It was 4% from the measured density (root mean square) in 45 oxide glasses and dense films.", "g_per_cm3": 2.88}, "thermal_conductivity": {"method": "Calculated by the harmonic theory of Allen and Feldman, in r²SCAN+rVV10 without spin, by our plane-wave PAW DFT code. That relaxed the cell's atoms again at its volume, to 0.003 eV/Å, and found its force constants by perturbation theory, at 500 eV and Γ. They were interpolated to 4×4×4 wavevectors, with the long-ranged forces of the Born charges. A mode's diffusivity sums its couplings to the others by the heat flux, and we gave that sum's delta function a Gaussian's standard deviation of 1.6 meV, which is four spacings of the lower half of the modes. The modes have Bose–Einstein statistics, and the structure is frozen at every temperature. Anharmonicity, the long free paths of sound waves, any electrons' heat and a film's interfaces are left out.", "known_error": "It usually reads low, and it failed its check on films. For about 55 bulk oxide glasses at room temperature, it gave a median 0.8 of the measured value, and 0.65 to 1.1 for eight in ten. About a quarter of those were measured as diffusivities, which we multiplied by our own heat capacities. For 19 oxide and nitride films the median was 0.8 too, but that range was 0.5 to 1.6, and it predicted the changes between one laboratory's films no better than assuming none. In–Zn and In–Ga–Zn oxides read 0.45 to 0.75, and no oxide of Hf or Zr could be checked. Other temperatures are nearly unchecked, and the cold values can be much lower still, as Si₃N₄'s was at 100 K.", "cautions": ["Some of these results are doubtful; see the notes after them."], "at_300_k_w_per_m_k": 1.2, "along_x_y_and_z_at_300_k_w_per_m_k": [1.19, 1.24, 1.17], "by_temperature_w_per_m_k": {"100 K": 0.477, "150 K": 0.744, "200 K": 0.944, "250 K": 1.09, "300 K": 1.2, "400 K": 1.35, "500 K": 1.44, "600 K": 1.5}, "notes_on_the_results": {"cautions": ["In this cell, halving or doubling the Gaussian changes the value at 100 K by 11%."]}}, "dielectric_response": {"method": "Perturbation theory in r²SCAN+rVV10 by our DFT code, on a shifted 2×2×2 mesh, with the ions' part from the harmonic modes at Γ. One soft mode can dominate that part in a cell.", "known_error": "These weren't themselves checked against measurements. In 356 oxide cells both constants were a median 2% above those of a method in VASP, whose static constant erred by about 25% against measured oxides. That one was 1.6 to 1.8 times too high for five of nine films with much La or Zr, and only 0.4 to 0.6 of the four highest measured constants, those of Nb₂O₅, SrTa₂O₆, LaLuO₃ and a bismuth borate.", "electronic_dielectric_constant": 3.5, "static_dielectric_constant": 8.45, "mean_born_charges_e": {"Mg": 2.1, "N": -2.31, "O": -1.95, "Si": 3.12}}, "run_times": ["r²SCAN+rVV10 relaxation, perturbation theory with a field and Allen–Feldman sums in our DFT code (102 atoms): 408 s on 16 vCPUs (AMD EPYC)."]}